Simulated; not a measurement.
{"formula": "Ca3WO6", "space_group": "P2_1/c", "property": "relaxed structure and ground state", "method": {"name": "revPBE+D3", "program": "dft", "in_general": "The crystal is relaxed with density functional theory in a plane-wave PAW code, using revPBE+D3, with spin. That is revPBE, a GGA functional, with the D3(BJ) correction for dispersion forces. DFT starts from a learned potential's guess (PET-MAD or PET-OMat) where that lies near the starting structure, and from the starting structure too where the guess goes far. A few collinear magnetic orders are tried wherever a moment survives, and the relaxation keeps the starting symmetry unless such an order lowers it. All this is at 0 K, for perfectly ordered crystals, without zero-point energy, spin–orbit coupling or a Hubbard U."}, "structure": {"cell": {"a": 5.53, "b": 5.819, "c": 9.708, "beta": 124.49}, "sites": [["Ca", "2a", 0, 0, 0], ["Ca", "4e", 0.2276, 0.0585, 0.7437], ["W", "2d", 0.5, 0, 0.5], ["O", "4e", 0.1629, 0.1754, 0.4486], ["O", "4e", 0.2619, 0.7228, 0.428], ["O", "4e", 0.3915, 0.0542, 0.2744]], "relaxed_in": "revPBE+D3", "starting_structure": "a measured one from the Crystallography Open Database", "before_relaxation": {"space_group": "P2_1/c", "cell": {"a": 5.552, "b": 5.81, "c": 9.728, "beta": 124.61}, "sites": [["Ca", "2a", 0, 0, 0], ["Ca", "4e", 0.2294, 0.0569, 0.7442], ["W", "2d", 0.5, 0, 0.5], ["O", "4e", 0.1676, 0.1755, 0.4505], ["O", "4e", 0.2641, 0.7248, 0.4306], ["O", "4e", 0.387, 0.0526, 0.2746]]}}, "values": {"volume_Å3_per_atom": 12.87, "density_g_per_cm3": 5.16, "formation_energy_eV_per_atom": -2.83, "band_gap_eV": 3.26, "least_direct_gap_eV": 3.45, "magnetic_order": "none"}, "measured": ["Measured at an unlisted temperature: a = 5.552 Å, b = 5.810 Å, c = 9.728 Å and β = 124.61° (Day et al., Journal of Solid State Chemistry, 2011; COD 1563081). The relaxed volume is 0.3% smaller. In the measured cell, the relaxed fractional coordinates put every atom within 0.03 Å of its measured place."], "notes_on_the_results": {"notes": ["Relaxed Ca₃WO₆: space group P2_1/c, 20 atoms in the primitive cell, 12.87 Å³ per atom, 5.16 g/cm³", "Neighbours: Ca1 has 6 O (2 at 2.27, 2 at 2.31 and 2 at 2.33 Å) [CaO₆ octahedron, angles 85 to 95°]. Ca2 has 8 O at 2.31 to 2.97 Å [1 more O at 3.39 Å]. W has 6 O (2 at 1.93 and 4 at 1.94 Å) [WO₆ octahedron]. O1 has 1 W at 1.93 Å and 4 Ca (2 at 2.27 to 2.33 and 2 at 2.70 to 2.76 Å). O2 has 1 W at 1.94 Å and 4 Ca (3 at 2.33 to 2.57 and 1 at 2.97 Å). O3 has 1 W at 1.94 Å and 3 Ca (2 at 2.31 and 1 at 2.38 Å). The shortest Ca–Ca distance is 3.23 Å and Ca–W 3.29 Å.", "Formation energy: −2.830 eV per atom, from fcc Ca (space group Fm-3m), bcc W (space group Im-3m) and O₂ molecules.", "Magnetism: no moments survive from a start with parallel spins.", "Band gap (revPBE+D3): 3.26 eV, indirect, from the zone-boundary point k = (0.5, 0, 0) to Γ. The least direct gap is 3.45 eV, at Γ. Here k is in the reciprocal axes of the conventional cell."]}, "run_times": {"this_calculation": ["revPBE+D3 single point, 2 runs (20 atoms): 14 s (36 k-points, spin-polarised) and 19 s (150 k-points) on 4 vCPUs (AMD EPYC).", "revPBE+D3 relaxation (20 atoms, 36 k-points, 5 steps): 12 s on 4 vCPUs (AMD EPYC).", "revPBE+D3 single point with band energies (20 atoms, 36 k-points, bands at 97 k-points): 27 s on 16 vCPUs (Intel Xeon).", "revPBE+D3 single point with band energies (20 atoms, 36 k-points, bands at 51 k-points): 14 s on 4 vCPUs (AMD EPYC).", "s-dftd3, D3 dispersion energies at several volumes (20 atoms): 1 s on 4 vCPUs (Intel Xeon).", "Together these used 11 vCPU-minutes."]}}